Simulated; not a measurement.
{"formula": "SrPtAuAl5", "space_group": "Imm2", "property": "Mössbauer parameters", "of": {"nucleus": "197Au"}, "method": {"name": "r²SCAN", "program": "dft", "known_error": "Those of linear gold(I) were 11 to 38% too small, and those of square-planar gold(III) up to 1.9 mm/s off, most of all where the measured one is near zero."}, "notes": ["Spin–orbit coupling is left out, which can move the gradients at and beside Pt and Au. In our tests it moved some heavy elements' by next to nothing, and Bi's in Bi₂Se₃ by over half.", "The line was fitted to shifts from −1.47 to +2.45 mm/s, so one outside that range may be further off."], "structure": {"cell": {"a": 4.139, "b": 7.418, "c": 10.032}, "sites": [["Sr", "2a", 0, 0, 0], ["Pt", "2b", 0, 0.5, 0.239], ["Au", "2b", 0, 0.5, 0.755], ["Al", "2b", 0, 0.5, 0.0004], ["Al", "4d", 0, 0.1823, 0.6552], ["Al", "4d", 0, 0.1929, 0.3492]], "relaxed_in": "r²SCAN", "starting_structure": "a calculated one from the Open Quantum Materials Database"}, "values": {"sites": {"Au": {"isomer_shift_mm_per_s": null, "quadrupole_splitting_mm_per_s": 0.38, "Vzz_1e21_V_per_m2": 3.31, "asymmetry": 0.76, "Vzz_axis": "along a"}}}, "ground_state": {"method": "r²SCAN", "program": "dft", "energy_above_hull_meV_per_atom": 13, "magnetic_order": "none"}, "notes_on_the_results": {"notes": ["The parameters are for atoms at rest. Velocities are for the γ ray of 77.3 keV. The splitting has the sign of eQVzz, for the ground level's tabulated quadrupole moment Q of +547 mb (Stone, IAEA, INDC(NDS)-0833, 2021).", "At Au the isomer shift comes out as +5.62 mm/s.", "At Au, a coarser mesh of k-points changes the quadrupole splitting by 0.02 mm/s.", "By Löwdin's projections in the DFT code, Au's d orbitals hold 9.51 electrons, and dxy + dx²−y² − (dxz + dyz)/2 − dz² is −0.02, with z along the axis of Vzz. These counts move charge from anions to cations, so they compare only between sites with like neighbours, and to about 0.03 electron. A positive imbalance makes Vzz more positive, but uneven p orbitals, which aren't counted, often outweigh it.", "The isomer shift is against a source in Pt, from the density at the nucleus by a straight line that is fitted to the measured shifts of 12 sites. It misses those by nearly a fifth of their range, so the shift isn't given as a value."]}, "run_times": {"this_property": ["r²SCAN single point with electric field gradients (8 atoms, 2,560 k-points): 1.8 min on 4 vCPUs (Intel Xeon).", "r²SCAN single point with electric field gradients on a coarser k-mesh as a check (8 atoms, 1,215 k-points): 1.8 min on 4 vCPUs (Intel Xeon).", "r²SCAN single point (8 atoms, 576 k-points): 27 s on 4 vCPUs (AMD EPYC).", "Together these used 16 vCPU-minutes."]}}